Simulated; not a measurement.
{"formula": "Au6Ga2Al", "space_group": "C2/m", "property": "plasma frequency and Fermi velocity", "method": {"name": "r²SCAN", "program": "The DFT code and BoltzTraP2 26.3.1", "known_error": "In our tests on 28 metals, its plasma frequencies missed the measured ones by 13% in the median and were mostly too high, most of all in the magnets Fe and FeSn, at 1.7 and 2.6 times the measured."}, "notes": ["BoltzTraP2 interpolated the bands from 2659 irreducible k-points. The sums over the Fermi surface are at 300 K, without spin–orbit coupling. The plasma frequency is Drude's, unscreened. All electrons are taken to have one mean free path λ, which isn't calculated. Correlations that make electrons heavier are left out."], "structure": {"cell": {"a": 11.667, "b": 4.617, "c": 7.508, "beta": 127.48}, "sites": [["Au", "4i", 0.162, 0, 0.851], ["Au", "4i", 0.2933, 0, 0.3289], ["Au", "4i", 0.4949, 0, 0.1805], ["Ga", "4i", 0.1313, 0, 0.467], ["Al", "2a", 0, 0, 0]], "relaxed_in": "r²SCAN", "starting_structure": "a calculated one from the Alexandria database"}, "values": {"plasma_frequency_eV": 6.68, "rms_fermi_velocity_1e5_m_per_s": 9.75, "resistivity_times_mean_free_path_1e-16_ohm_m2": 11.2, "lowest_plasma_frequency_eV": 6.15, "highest_plasma_frequency_eV": 7.29, "resistivity_times_mean_free_path_along_best_axis_1e-16_ohm_m2": 9.59, "resistivity_times_mean_free_path_along_worst_axis_1e-16_ohm_m2": 13.0}, "ground_state": {"method": "r²SCAN", "program": "dft", "energy_above_hull_meV_per_atom": 63, "magnetic_order": "none"}, "notes_on_the_results": {"notes": ["The plasma frequency is 7.29 eV along b, 6.53 at 5° from c and 6.15 at 5° from the normal to the bc plane, with a root mean square of 6.68. On their own k-mesh, these sums have 0.32 states per eV and atom at the Fermi level.", "The resistivity times λ is 9.59 × 10⁻¹⁶ Ω m² along b, 11.7 at 9° from c and 13.0 at 9° from the normal to the bc plane, with a harmonic mean of 11.2."]}, "run_times": {"this_property": ["r²SCAN single point with band energies, 9 runs (9 atoms, 288 k-points): from 12 s (bands at 128 k-points) to 24 s (bands at 886 k-points) on 16 vCPUs (AMD EPYC), summing to 2.9 min.", "BoltzTraP2, band interpolation and Boltzmann transport, 4 runs (9 atoms, 5 bands): from 8 s (352 irreducible k-points) to 57 s (2,659 irreducible k-points) on 4 vCPUs (AMD EPYC), summing to 87 s.", "Together these used 52 vCPU-minutes."]}}